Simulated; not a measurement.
{"formula": "Sr2Ti2As2OF2", "space_group": "I4/mmm", "property": "orbital make-up of the electronic states", "method": {"name": "r²SCAN, with Löwdin's projections of the states", "program": "our DFT code", "known_error": "In our tests on 61 crystals, our DFT code and VASP agreed within 0.05 eV on a centre and 1 point on a share nine times in ten, but another choice of orbitals often changes a share by 10 to 60% of itself, and typically moves a centre by 0.1 eV, or by 0.3 for an early metal's d and 0.7 for a metal's p."}, "notes": ["Our DFT code projects the states on free atoms' orbitals, made orthogonal by Löwdin's method, and our own script averages over energy, so counts and shares are approximate.", "A shell's centre is the mean energy of the middle 80% of its filled states, over all its element's atoms, and its marks are the means around their 10% and 90% points. Its count includes its share of the bonds, so a formally empty shell has one too.", "What a shell has below the lowest energy that is counted, as in the 2s bands of N, O and F, is left out, so its count can be short.", "Energies are from the valence-band top, and states are counted down to −12 eV, or −17 for As 4s. A shell may have gaps between its marks, so its centre is a mean and needn't be a level. Weight in a distant band can pull a mark far out, and the centre too.", "The shares of the highest filled and the lowest empty state are means over any states that are degenerate with them. Those within 0.3 eV can differ, since a flatter band nearby can outweigh that state.", "The rest of the states lies in shells that aren't named, such as most elements' outer s, or in no orbital, as between the atoms. Most metals' empty p shells aren't projected on, so their neighbours' counts and shares take in part of that weight.", "The empty d shell of Sr is projected on for the shares, and not for the counts.", "The d shell of Sr is wide enough to take in part of the neighbours' states, so its weight in the filled states can be too high.", "The remaining notes are on the crystal's structure and ground state.", "r²SCAN can choose the wrong magnetic order, or give one to a crystal that really has none."], "caution": "The crystal's structure or ground state is in some doubt; see the notes after the results.", "structure": {"cell": {"a": 4.048, "c": 19.505}, "sites": [["Sr", "4e", 0, 0, 0.1774], ["Ti", "4c", 0, 0.5, 0], ["As", "4e", 0, 0, 0.4081], ["O", "2a", 0, 0, 0], ["F", "4d", 0, 0.5, 0.25]], "relaxed_in": "r²SCAN", "starting_structure": "a calculated one from the Materials Project"}, "values": {"filled_shells": {"Ti 3d": {"electrons_per_atom": 2.6, "centre_eV": -2.49, "lower_mark_eV": -7.1, "upper_mark_eV": -0.1}, "As 4s": {"electrons_per_atom": 1.7, "centre_eV": -10.59, "lower_mark_eV": -11.1, "upper_mark_eV": -8.5}, "As 4p": {"electrons_per_atom": 4.3, "centre_eV": -2.4, "lower_mark_eV": -3.9, "upper_mark_eV": -0.9}, "O 2p": {"electrons_per_atom": 4.9, "centre_eV": -6.17, "lower_mark_eV": -7.3, "upper_mark_eV": -4.7}, "F 2p": {"electrons_per_atom": 5.8, "centre_eV": -6.15, "lower_mark_eV": -6.7, "upper_mark_eV": -5.5}}, "shares_within_0.3_eV_of_the_valence_band_top_percent": {"Ti 3d": 79, "As 4p": 11, "Sr 4d": 4, "O 2p": 2, "the rest": 3}, "shares_within_0.3_eV_of_the_conduction_band_bottom_percent": {"Ti 3d": 84, "As 4p": 8, "Sr 4d": 2, "O 2p": 1, "As 4s": 1, "the rest": 4}, "shares_of_the_highest_filled_state_percent": {"Ti 3d": 68, "As 4p": 20, "Sr 4d": 5, "F 2p": 1, "O 2p": 1, "As 4s": 1, "the rest": 4}, "shares_of_the_lowest_empty_state_percent": {"Ti 3d": 83, "As 4p": 4, "Sr 4d": 4, "As 4s": 1, "the rest": 8}}, "ground_state": {"method": "r²SCAN", "program": "our DFT code", "energy_above_hull_meV_per_atom": 0, "magnetic_order": "antiferromagnetic"}, "notes_on_the_results": {"notes": ["The remaining notes are on the crystal's structure and ground state.", "In its magnetic order, a distortion shifts atoms by up to 0.03 Å, which is averaged out in the structure that is given.", "Without a U, the gap in r²SCAN of a compound with moments on an open d shell can be several times too narrow."]}, "run_times": {"this_property": ["Our DFT code, r²SCAN single point with density of states, 2 runs (36 atoms, 48 k-points, 294-point k-mesh for the density of states, spin-polarised): 95 s to 3.9 min each on 16 vCPUs.", "Of these, the runs added for the analysis of the shells used 25 vCPU-minutes.", "Of these, the runs added for the analysis of the band edges used 63 vCPU-minutes."]}}